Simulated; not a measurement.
{"formula": "Ca2Mg(CO3)3", "space_group": "P31c", "property": "lattice thermal conductivity", "of": {"temperature_K": 600}, "method": {"name": "the phonons' Boltzmann equation with three-phonon, four-phonon and isotope scattering, and wave-like tunnelling between branches, on forces from r²SCAN", "program": "The DFT code, phono3py 4.13 and FourPhonon 1.3, with our own scripts for the force constants", "known_error": "In our tests near 300 K, some in PBEsol, crystals that were too anharmonic for this method or had imaginary modes came out at 0.3 to 4 times the measured value."}, "notes": ["Ca and Mg are ordered here on sites with like surroundings, over which a real sample may mix them at random. The conductivity is the ordered model's. Scattering by disorder is left out, so the disordered alloy's may be several times lower, above all where it mixes unlike masses.", "An element's sites are numbered in the order in which the structure lists them.", "Wavevectors q are in the reciprocal axes of the conventional cell.", "The remaining notes are on the crystal's structure and ground state.", "The gap in r²SCAN is typically 20 to 30% too narrow, by our tests."], "caution": "Some of these results are doubtful; see the notes after them.", "structure": {"cell": {"a": 4.843, "c": 16.598}, "sites": [["Ca", "2a", 0, 0, 0], ["Ca", "2b", "1/3", "2/3", 0.1816], ["Mg", "2b", "1/3", "2/3", 0.8394], ["C", "2a", 0, 0, 0.2667], ["C", "2b", "1/3", "2/3", 0.4115], ["C", "2b", "1/3", "2/3", 0.5936], ["O", "6c", 0.0389, 0.2827, 0.7657], ["O", "6c", 0.0516, 0.6305, 0.4129], ["O", "6c", 0.0725, 0.6752, 0.5933]], "relaxed_in": "r²SCAN", "starting_structure": "a calculated one from the Materials Project"}, "values": {"conductivity_W_per_m_K": null}, "ground_state": {"method": "r²SCAN", "program": "dft", "energy_above_hull_meV_per_atom": 12, "magnetic_order": "none"}, "notes_on_the_results": {"notes": ["The conductivity isn't settled, since the calculation gives its phonons a mean width of 8.8% of their frequencies, which is too wide for the method, whose limit is 8%. That width may be the method's error, since the crystal has stiff bonds, with phonons up to 1576 cm⁻¹, and where such bonds swing, as in a molecular ion, this method can overstate four-phonon scattering. Without four-phonon scattering, whose calculated rates are unsure once they are so high, the mean width would be 3.7%. The fitted force constants give no imaginary phonon.", "The solution itself came to 1.44 W/(m K), as a mean over directions. That and the figures below may be far off, and count as no values. In our tests, crystals that were too anharmonic mostly came out at 0.4 to 0.9 times their measured conductivities, but CuI at 4 times. The force constants were fitted to the forces in 48 randomly displaced supercells, with Born charges found by perturbation theory with r²SCAN.", "By direction, the solution came to 1.54 W/(m K) in the plane of a and b, and 1.23 along c.", "The heat capacity is 3.04 MJ/(m³ K). In displacements as large as classical thermal motion's, the cubic forces are 19% of the harmonic ones. The strongest bonds set that figure, which says little of a loosely held atom. Over all the modes, most of which carry little heat, the phonons' widths are on average 8.8% of their frequencies, and would be 3.7% without four-phonon scattering. Four-phonon collisions make 47% of the scattering of those that carry the heat.", "Half of the heat is carried by phonons below 81 cm⁻¹, and nine tenths below 333, in a spectrum that reaches 1576 and whose widest gap runs from 1104 to 1419. Half is carried by free paths of over 1.6 nm, in modes that hold 1.6% of the heat capacity. Half is carried by phonons that are faster than 2.7 km/s, and half by those that live longer than 0.69 ps. These medians follow whichever modes still carry the heat, so more scattering can raise them.", "By frequency, in steps of 50 cm⁻¹ from zero, the shares of the heat are 32, 27, 12, 10, 5, 2, 2, 3 and 1%, with 5% above 450. By branch, counted from the lowest at each wavevector, the first 6 carry 15, 22, 4, 8, 6 and 3%, and the other 84 together 42%.", "These are the 8 modes with the largest shares of the heat on this mesh of 147 wavevectors, each with its number of equivalent wavevectors, its frequency, speed and lifetime, and their joint share: branch 2 at q = (1/7, 0, 0), ×6, 47 cm⁻¹, 3.7 km/s, 3.3 ps, 8.9%; branch 2 at q = (1/7, 0, 1/3), ×12, 49 cm⁻¹, 3.4 km/s, 2.3 ps, 8.6%; branch 1 at q = (1/7, 0, 1/3), ×12, 44 cm⁻¹, 3.4 km/s, 1.7 ps, 6.3%; branch 4 at q = (1/7, 0, 1/3), ×12, 65 cm⁻¹, 3.5 km/s, 1.6 ps, 4.0%; branch 5 at q = (0, 0, 1/3), ×2, 43 cm⁻¹, 6.4 km/s, 1.9 ps, 2.9%; branch 1 at q = (1/7, 0, 0), ×6, 29 cm⁻¹, 2.5 km/s, 2.1 ps, 2.6%; branch 1 at q = (2/7, 0, 1/3), ×12, 64 cm⁻¹, 2.7 km/s, 1.1 ps, 1.8%; branch 4 at q = (1/7, 0, 0), ×6, 69 cm⁻¹, 3.5 km/s, 1.1 ps, 1.4%. The modes nearest Γ also stand for the longer waves that the mesh misses, so their shares, and those of the lowest frequencies, depend on the mesh. The four-phonon rates are sampled at random, so the lifetime and share of a mode that is scattered mostly that way can be far off.", "It would be 56% higher without four-phonon scattering, the same with one isotope of each element, and the same by relaxation times, which treat every collision as resisting the flow. Tunnelling between modes gives 62% of it, or 0.90 W/(m K), which is left out of the shares of the heat above. Our own correction for the longest sound waves, which phono3py's mesh samples poorly, gives 5% of the conductivity. In grains of 100 nm, whose walls scatter every phonon, it is 1.42 W/(m K), or 99% as much. That includes 0.90 W/(m K) of tunnelling, which was calculated again with the walls' scattering added to the modes' widths. Of the heat in those grains, tunnelling aside, half is carried below 84 cm⁻¹ and nine tenths below 349, and the lowest three branches carry 40%. With tunnelling, the conductivity within such a grain is 1.52 W/(m K) along a, 1.52 along b and 1.21 along c. Tunnelling isn't calculated again for the mean values without four-phonon scattering and with one isotope of each element, but is held at 0.90 W/(m K).", "By the fitted force constants, the lowest optical mode at Γ is 38 cm⁻¹, moving the atoms mostly perpendicular to c, with 63% of its kinetic energy on O (22% on O3 and 21% on O1), 16% on Ca (16% on Ca2) and 13% on C; and the lowest mode of the waves that double the cell, at A, is 24 cm⁻¹, moving the atoms mostly perpendicular to c, with 55% of its kinetic energy on O (19% on O3 and 18% on O1), 24% on Ca (15% on Ca2) and 13% on C. Under 40 cm⁻¹ the fit can be off by tens of cm⁻¹, and can hide a weak instability. A mode can be low because its atoms are heavy, so these shares needn't show which atom is held most loosely.", "At 600 K its phonons are strongly damped. Heat then also shifts their frequencies, which is left out, and can change the value by a third or more. The widths and the four-phonon share may be too high, and the conductivity too low, since the crystal has stiff bonds, with phonons up to 1576 cm⁻¹, and where such bonds swing, as in a molecular ion, this method can overstate four-phonon scattering.", "A separate calculation of its harmonic spectrum, by frozen waves, found no imaginary mode at its own wavevectors."]}, "run_times": {"this_property": ["Drawing of randomly displaced supercells: 3 s on 4 vCPUs (AMD EPYC).", "r²SCAN single point, 52 runs: from 7 s (90 atoms, 3 k-points) to 25 s (150 atoms, 4 k-points) on 16 vCPUs, summing to 12 min.", "r²SCAN DFPT permittivity and Born charges with their ground state (30 atoms, 48 k-points, further k-points of its own for the field's response): 16 s on 16 vCPUs (AMD EPYC).", "phono3py and FourPhonon, phonon Boltzmann transport with three-phonon scattering and randomly sampled four-phonon processes, after a fit of force constants to given forces (30 atoms, 147 three-phonon q-points): 6.2 min on 16 vCPUs (AMD EPYC).", "Together these used 4.8 vCPU-hours."]}}